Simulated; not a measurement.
{"material": "amorphous Ti₅₄Si₄₆ oxide", "family": "optical oxide films and glasses", "design": {"base": "Ti", "second": "Si", "second_percent": 46, "third": null, "third_percent": 0, "fourth": null, "fourth_percent": 0}, "nominal_atomic_percent": {"O": 66.67, "Si": 15.33, "Ti": 18.0}, "method": "One cell of this glass, which learned potentials quenched from the melt and DFT then relaxed. One cell's values scatter about the glass's. Springs kept the hot anions from pairing. So fast a quench leaves more disorder than a real glass has, and the composition may really crystallise or unmix. VASP then calculated the cells in r²SCAN+rVV10 at one k-point, without spin. A cell counts as relaxed if no force is over 0.15 eV/Å. A learned potential proposes how the ions follow a strain or a field, and directions in which it slides are pinned. That can leave one cell's modulus a fifth too high. The moduli are Voigt's averages, an upper bound. Neighbours are counted within 1.32 times the cation's usual distance to its three nearest anions, and their means are over the cations. The mean bond length averages each kind of bond's median. The formation energy is from the elements' crystals and molecules, whose runs had their own cutoff and k-meshes, with no correction. The electrons' responses are plain r²SCAN's. The spectrum is of independent electrons on a finer mesh, with the empty bands raised by HSE06's shift. Tauc's line is fitted where α is 30,000 to 200,000 per cm, and no gap is given where it ends well below the cells' lowest transitions. The index is at 633 nm, from ε∞ in a finite field, with that spectrum's dispersion.", "check_against_measurements": {"summary": "Against measurements on dense films and bulk glasses of oxides and oxynitrides, this method's mean error, and its root-mean-square error in a change, were: density 1% low and 5% (45 cases); Young's modulus 18% low and 21% (29 cases); index 1% high and 3% (34 cases); dielectric constant κ 3% low and 37% (76 cases); Tauc gap 13% low and 23% (31 cases, and 1 with no value). Over amorphous materials of all sorts, they were 1% high and 2% for 50 bond lengths, and 1% high and 13% for 53 coordination numbers. No formation energy or thermal conductivity was compared.", "properties": {"density": {"bar": "met", "least_change_taken_as_resolved": "12%"}, "Young's modulus": {"bar": "missed, with an error in a change of 21% (23% among films), against a bar of 11% and 64% for predicting no change", "least_change_taken_as_resolved": "26%"}, "refractive index": {"bar": "missed, with an error in a change of 4.1% among films, against a bar of 3.5% and 19% for predicting no change", "least_change_taken_as_resolved": "7%"}, "dielectric constant κ": {"bar": "missed, with an error in a change of 37% (45% among films), against a bar of 15% and 90% for predicting no change", "least_change_taken_as_resolved": "57%"}, "Tauc gap": {"bar": "missed, with an error in a change of 23%, against a bar of 9% and 39% for predicting no change", "least_change_taken_as_resolved": "26%"}, "mean bond length": {"bar": "missed, with an error in a change of 2.7% among films, against a bar of 2% and 22% for predicting no change", "least_change_taken_as_resolved": "4%"}, "mean coordination number": {"bar": "missed, with an error in a change of 13% (15% among films), against a bar of 10% and 69% for predicting no change", "least_change_taken_as_resolved": "17%"}}}, "atoms_in_the_cell": {"O": 66, "Si": 15, "Ti": 18}, "density_g_per_cm3": 3.065, "youngs_modulus_gpa": 82.12, "mean_coordination": 4.818, "mean_bond_length_angstrom": 1.823, "formation_energy_ev_per_atom": -3.108, "bulk_modulus_gpa": 67.068, "shear_modulus_gpa": 31.684, "failures": [], "structure_from_the_learned_potential": {"cubic_cell_side_angstrom": 10.841, "positions_angstrom": {"O": [[9.897, 7.871, 2.919], [5.388, 3.184, 3.315], [6.315, 2.755, 5.631], [2.03, 8.54, 6.993], [0.669, 9.687, 3.579], [8.947, 9.533, 4.521], [8.549, 4.022, 8.508], [0.477, 1.11, 7.878], [4.024, 9.228, 10.103], [2.714, 6.232, 5.743], [9.567, 0.894, 3.14], [8.882, 0.895, 5.785], [0.549, 7.484, 5.132], [0.755, 6.185, 7.523], [5.913, 3.552, 0.521], [4.47, 0.423, 1.033], [5.154, 10.037, 8.0], [2.127, 9.812, 0.938], [10.54, 5.295, 3.709], [0.743, 9.741, 9.539], [4.725, 9.019, 1.739], [7.242, 9.746, 6.42], [1.913, 5.562, 0.797], [0.524, 1.186, 5.08], [1.809, 1.291, 2.508], [6.348, 10.557, 10.205], [4.335, 1.935, 9.643], [7.807, 9.762, 1.998], [7.138, 7.077, 1.709], [2.349, 0.117, 6.898], [10.798, 3.161, 1.968], [2.72, 5.042, 3.312], [0.365, 0.909, 0.417], [6.101, 8.869, 3.647], [7.875, 7.245, 5.535], [3.084, 9.811, 4.497], [1.647, 3.859, 5.286], [0.511, 4.482, 9.692], [2.941, 2.775, 7.589], [3.022, 1.661, 4.897], [4.942, 0.344, 5.953], [10.296, 9.404, 1.049], [6.918, 1.256, 7.495], [4.319, 4.197, 5.262], [6.263, 8.029, 9.282], [7.033, 2.374, 9.54], [2.014, 2.942, 0.435], [0.149, 3.41, 7.087], [4.132, 6.513, 1.771], [1.718, 7.382, 2.703], [9.568, 5.361, 6.337], [8.24, 6.75, 8.041], [3.218, 4.432, 9.574], [4.795, 8.262, 6.165], [9.969, 9.646, 7.031], [7.062, 5.683, 10.105], [7.043, 4.909, 6.346], [8.689, 7.788, 10.361], [9.596, 3.077, 4.526], [5.509, 0.618, 3.599], [5.715, 6.385, 4.157], [7.621, 4.333, 3.314], [5.37, 3.757, 8.099], [8.395, 3.52, 1.002], [6.779, 1.323, 1.512], [9.557, 5.81, 1.297]], "Si": [[8.823, 10.107, 5.995], [1.901, 4.38, 10.537], [2.597, 6.137, 2.138], [3.964, 3.242, 8.759], [2.896, 4.851, 4.906], [9.815, 1.482, 4.613], [5.492, 9.416, 9.45], [1.497, 7.096, 6.415], [0.649, 10.149, 0.264], [8.15, 6.086, 6.58], [3.713, 9.846, 0.726], [0.99, 2.086, 1.337], [0.539, 8.034, 3.608], [6.133, 10.835, 6.976], [7.554, 7.077, 9.468]], "Ti": [[9.522, 4.382, 2.428], [5.564, 7.363, 2.481], [6.02, 10.481, 2.246], [6.745, 3.096, 2.015], [5.793, 1.464, 10.629], [6.945, 3.11, 7.515], [0.757, 10.176, 7.789], [6.248, 7.981, 5.171], [10.467, 4.728, 8.116], [1.631, 1.968, 6.695], [1.858, 0.328, 4.0], [6.153, 4.436, 4.617], [4.818, 1.899, 4.729], [7.611, 3.967, 10.264], [3.533, 9.64, 6.189], [10.681, 4.367, 5.206], [9.414, 9.927, 2.775], [8.901, 7.479, 1.306]]}}, "structure_relaxed_by_dft": {"cubic_cell_side_angstrom": 10.821, "positions_angstrom": {"O": [[9.876, 7.843, 2.92], [5.404, 3.205, 3.31], [6.341, 2.753, 5.608], [2.056, 8.498, 6.996], [0.648, 9.679, 3.586], [8.886, 9.506, 4.493], [8.564, 4.018, 8.49], [0.459, 1.1, 7.85], [4.001, 9.208, 10.084], [2.724, 6.198, 5.721], [9.517, 0.902, 3.124], [8.855, 0.885, 5.773], [0.552, 7.474, 5.139], [0.771, 6.141, 7.509], [5.909, 3.564, 0.526], [4.452, 0.427, 1.017], [5.115, 10.026, 7.971], [2.106, 9.782, 0.956], [10.537, 5.292, 3.693], [0.751, 9.722, 9.526], [4.707, 9.007, 1.741], [7.217, 9.725, 6.418], [1.907, 5.568, 0.797], [0.512, 1.198, 5.051], [1.831, 1.286, 2.515], [6.331, 10.536, 10.173], [4.338, 1.945, 9.623], [7.765, 9.762, 1.986], [7.133, 7.069, 1.713], [2.321, 0.109, 6.855], [10.795, 3.155, 1.974], [2.723, 5.007, 3.3], [0.365, 0.907, 0.432], [6.063, 8.873, 3.661], [7.884, 7.239, 5.516], [3.085, 9.776, 4.493], [1.649, 3.824, 5.278], [0.516, 4.45, 9.691], [2.931, 2.761, 7.581], [2.986, 1.66, 4.917], [4.923, 0.366, 5.93], [10.262, 9.365, 1.05], [6.895, 1.259, 7.493], [4.315, 4.124, 5.256], [6.239, 8.011, 9.25], [7.021, 2.393, 9.517], [2.04, 2.939, 0.445], [0.148, 3.384, 7.066], [4.134, 6.499, 1.784], [1.725, 7.371, 2.719], [9.563, 5.346, 6.326], [8.229, 6.748, 8.027], [3.223, 4.442, 9.555], [4.795, 8.232, 6.17], [9.964, 9.605, 6.981], [7.063, 5.671, 10.089], [7.04, 4.91, 6.337], [8.662, 7.801, 10.34], [9.558, 3.084, 4.528], [5.416, 0.666, 3.572], [5.707, 6.373, 4.16], [7.62, 4.363, 3.302], [5.359, 3.759, 8.055], [8.402, 3.473, 1.008], [6.754, 1.322, 1.505], [9.539, 5.788, 1.267]], "Si": [[8.797, 10.076, 5.976], [1.914, 4.377, 10.527], [2.595, 6.124, 2.144], [3.959, 3.248, 8.737], [2.903, 4.81, 4.894], [9.781, 1.487, 4.6], [5.464, 9.396, 9.421], [1.512, 7.064, 6.409], [0.635, 10.124, 0.27], [8.154, 6.082, 6.57], [3.69, 9.828, 0.726], [1.011, 2.081, 1.344], [0.536, 8.023, 3.614], [6.107, 0.005, 6.958], [7.534, 7.073, 9.45]], "Ti": [[9.515, 4.378, 2.423], [5.562, 7.36, 2.479], [5.98, 10.47, 2.27], [6.739, 3.091, 2.003], [5.789, 1.456, 10.607], [6.939, 3.109, 7.499], [0.747, 10.161, 7.773], [6.238, 7.962, 5.17], [10.462, 4.692, 8.115], [1.627, 1.968, 6.658], [1.864, 0.318, 4.007], [6.178, 4.445, 4.596], [4.784, 1.95, 4.746], [7.634, 3.96, 10.249], [3.523, 9.603, 6.193], [10.671, 4.363, 5.194], [9.37, 9.922, 2.762], [8.906, 7.467, 1.295]]}}, "run_times": ["melt and quench on the learned potential PET-MAD-S 1.6 (with VASP's single points, to correct its pressure), 6 runs (99 to 102 atoms): 6,993 to 8,351 s each on 4 vCPUs (AMD EPYC).", "r²SCAN+rVV10 relaxation in VASP, 6 runs (99 to 102 atoms): 423 to 2,712 s each on 16 vCPUs (AMD EPYC, Intel Xeon).", "r²SCAN response to a field in VASP, 4 runs (99 to 102 atoms): 968 to 2,473 s each on 16 vCPUs (AMD EPYC, Intel Xeon).", "r²SCAN response to a field in VASP (again, by damped steps, as the Born charges had missed their sum rule) (99 atoms): 2,591 s on 16 vCPUs (AMD EPYC).", "r²SCAN+rVV10 force constants in VASP, 4 runs (99 to 102 atoms): 615 to 2,244 s each on 16 vCPUs (AMD EPYC, Intel Xeon).", "r²SCAN+rVV10 elastic constants in VASP, with no result: 1,376 s on 16 vCPUs (AMD EPYC).", "HSE06 levels in VASP, 4 runs (99 to 102 atoms): 164 to 262 s each on 16 vCPUs (AMD EPYC, Intel Xeon).", "r²SCAN optical spectrum in VASP, 4 runs (99 to 102 atoms): 568 to 1,142 s each on 16 vCPUs (AMD EPYC, Intel Xeon).", "r²SCAN+rVV10 elastic constants in VASP, 5 runs (99 to 102 atoms): 945 to 2,068 s each on 16 vCPUs (AMD EPYC, Intel Xeon)."]}